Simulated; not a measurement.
{"formula": "AgIn5Te4Se4", "space_group": "P-42m", "property": "band gap's change with temperature", "method": {"name": "the non-adiabatic theory of Allen, Heine and Cardona, with r²SCAN's electrons and harmonic phonons from displaced atoms in a supercell", "program": "VASP 6.6.1, with our DFT code for the Born charges and the electronic permittivity; UPET 0.3.1 for the learned potentials; phonopy 4.13.0 to test the phonons; and our own scripts for the force constants, the longest polar waves and Fröhlich's estimate", "known_error": "In our tests on tetrahedral group IV, III–V and II–VI semiconductors, 12 slopes near 300 K were typically 12% off measurement, mostly too gentle, and 15 zero-point shifts 40% off (most against the values in Miglio et al., arXiv:2011.12765), mostly too large in size, but other crystals may err far more: in LiH the method missed nearly all of the gap's measured fall from 0 to 300 K."}, "notes": ["Each shift, and each change of the cell, is from the static crystal, whose atoms are at rest. A band edge's shift is positive upward in energy. The edges' wave vectors are the ground state's, and a real or warm crystal may order its valleys otherwise. Excitons, spin–orbit coupling and the phonons' anharmonicity are left out.", "The phonons were calculated in one supercell, of 56 atoms and with one wave vector for its electrons, and interpolated to a mesh of 12×12×8, with a correction for longer polar waves.", "A broadening of the levels by 20 meV leaves the polar phonons' part of the slope unsure by about 20%, and usually too steep.", "The interpolation has the atoms' dipoles but not their quadrupoles, which overstates the piezoelectric coupling to sound, and can steepen the gap's fall by a few hundredths of a meV/K.", "With Te, spin–orbit coupling can change an edge and its shift.", "The vibrations are calculated without rVV10, in the cell that was relaxed with it.", "The real gap of some compounds of Ag widens with warming. If this is such a crystal, even the slope's sign may be wrong. After our tests, and with our DFT code, this method gave PbTe +0.03 meV/K in all and −0.08 at a fixed lattice, against a measured +0.3 to +0.5 (quoted in arXiv:1809.02643).", "Fröhlich's binding, αħω, is what the field of the polar phonons alone would give a carrier at its band edge, and is only for comparison. Its mass is the square of the mean of √m over directions and over the edge's bands, a polar phonon's energy from the edge.", "The remaining notes are on the crystal's structure and ground state.", "r²SCAN+rVV10 puts Cu's and Ag's filled d levels too high, so such a compound's gap is typically 0.6 to 1.1 eV too narrow, and can close."], "caution": "Some of these results are doubtful; see the notes after them.", "structure": {"cell": {"a": 6.08, "c": 11.983}, "sites": [["Ag", "1a", 0, 0, 0], ["In", "1b", 0.5, 0.5, 0.5], ["In", "4m", 0, 0.5, 0.2634], ["Te", "4n", 0.2735, 0.2735, 0.1215], ["Se", "4n", 0.2318, 0.2318, 0.6023]], "relaxed_in": "r²SCAN+rVV10", "starting_structure": "a calculated one, made by putting other elements into a structure from the Materials Project or the Crystallography Open Database and relaxing it with the learned potential PET-OMat"}, "values": {"slope_at_300_K_meV_per_K": null, "zero_point_shift_meV": null, "shift_at_300_K_meV": null, "change_from_0_to_300_K_meV": null, "band_gap_at_300_K_in_r²SCAN+rVV10_eV": null, "by_vibrations_at_a_fixed_lattice": {"slope_at_300_K_meV_per_K": -0.47, "zero_point_shift_meV": -51, "shift_at_300_K_meV": -166}, "valence_edge_at_a_fixed_lattice": {"at": "A", "slope_at_300_K_meV_per_K": 0.26, "zero_point_shift_meV": 29, "shift_at_300_K_meV": 93}, "conduction_edge_at_a_fixed_lattice": {"at": "Γ", "slope_at_300_K_meV_per_K": -0.21, "zero_point_shift_meV": -21, "shift_at_300_K_meV": -73}, "frohlich_coupling": {"hole": 1.1, "electron": 0.31}, "frohlich_binding_meV": {"hole": 20, "electron": 6}, "frohlich_mass_m_e": {"hole": 1.3, "electron": 0.11}, "mean_electronic_permittivity": 8.6, "mean_static_permittivity": 12.2, "mean_polar_phonon_meV": 19, "mean_phonon_meV": 15, "rms_displacement_along_one_axis_pm": {"Se": {"0 K": 4.6, "300 K": 12.4}, "Ag": {"0 K": 5.3, "300 K": 17.4}, "In": {"0 K": 4.4, "300 K": 12.9}, "Te": {"0 K": 4.3, "300 K": 13.2}}}, "ground_state": {"method": "r²SCAN+rVV10", "program": "our DFT code", "energy_above_hull_meV_per_atom": 11, "band_gap_eV": 0.33, "band_gap_with_spin_orbit_eV": 0.34, "magnetic_order": "none"}, "notes_on_the_results": {"notes": ["By 300 K the gap moves by over half of itself, which is too much for a theory of second order.", "The thermal expansion is left out, since in the learned potential PET-OMAD, which relaxes the structure in place of DFT, some modes change so steeply with strain that the approximation fails by 300 K, as it does near a soft mode or in a very anharmonic crystal.", "Taken at face value it gives a mean linear coefficient of 14.9 × 10⁻⁶/K.", "Without the expansion there are no totals, and the values at a fixed lattice aren't those of a real crystal.", "Halving that mesh moves the shifts at 0 and 300 K by 11 and 2 meV, and the slope by 0.04 meV/K.", "The gap is narrower than any on which the supercell's one wave vector has been tested, so that may screen the vibrations wrongly.", "In VASP's runs for the vibrations, the gap between the wave vectors of the ground state's edges is 0.34 eV before any shift."]}, "run_times": {"this_property": ["Our DFT code, r²SCAN single point (14 atoms, 100 k-points): 38 s on 4 vCPUs (AMD EPYC).", "Our DFT code, r²SCAN DFPT permittivity and Born charges with their ground state (14 atoms, 100 k-points, further k-points of its own for the field's response): 1.8 min on 16 vCPUs (AMD EPYC).", "The learned potential PET-OMAD, relaxation, and quasi-harmonic phonons in supercells (14-atom unit cell): 92 s on 4 vCPUs (AMD EPYC)."]}}